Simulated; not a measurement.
{"material": "amorphous SiO₂/largely crystalline HfO₂ with an oxide layer of 75% Ge and 25% Pm", "family": "dipole layers between amorphous silica and largely crystalline hafnia", "design": {"dopant": "Ge", "codopant": "Pm", "share": 25}, "added_cations_1e14_per_cm2": {"Ge": 5.44, "Pm": 1.81}, "method": "Learned potentials made this structure. NEP89 quenched the two films, and PET-MAD relaxed them, and then, with every mass set to 25 u, melted the middle of the stack at 5000 K, held it at 3200 K for 4.5 ps, cooled it to 1400 K in 9 ps and then to 100 K, and relaxed it. r²SCAN in our DFT code at 500 eV (PAW, Γ point, dipole correction) then relaxed it for up to 12 steps, towards 0.12 eV/Å. Atoms tagged 0 stayed where the potentials put them, and those tagged 2 moved as one body. The undoped stacks' and crystalline oxides' values were calculated beforehand in our DFT code, with the same PAW files. A threshold shift is the vacuum step of a blank, which is the same stack with a layer of HfO₂, less this stack's. The learned potential is poor for open 4f shells, so it melted La in place of Pm, and only the DFT relaxation tells the two apart. There Pm is trivalent, with its 4f electrons held in the core, so their levels are left out of the gap.", "check_against_measurements": "This method missed its check: for six elements, differences between mean shifts were 0.32 V off, where 0.25 was allowed and predicting no change gives 0.44. That supports a large change's direction, and not its size. The other quantities are unchecked. No measured shift was compared for Ge. No measured shift was compared for Pm.", "limits": "There is no silicon channel, gate metal or fixed charge, and the layer was put at the interface by hand. The potentials have no explicit long-range electrostatics. PET-MAD's energies favour large dipoles more than r²SCAN's do, so it probably exaggerates differences between layers. The slab's free faces can set its gap. The melt's height is fixed by an assumed volume for each oxide, which the added thickness mostly repeats.", "note": "This is one small glass. Its step scatters from glass to glass by 0.6 to 1.2 V, depending on the layer, so only the mean of many is a prediction. A state's shares are as our DFT code divides it among the atoms, and another division would give other shares.", "caution": "Some of these results are doubtful; see the notes after them.", "zero_of_the_shifts": "The blank only adds HfO₂ to HfO₂, which should shift nothing, yet its vacuum step lies 0.26 ± 0.05 V from that of the stack with no layer, for an unknown cause. So the zero of these shifts is unsure by about that much, and those from the blank were mostly more negative than the measured ones. This layer's mean shift is negative from the blank and positive from the stack with no layer, so the calculation doesn't show which way it moves a threshold.", "threshold_shift_of_all_cells_V": {"mean": -0.128, "standard_error": 0.075, "cells": 126, "mean_from_the_stack_with_no_layer": 0.147}, "r2SCAN": {"vacuum_step_hafnia_less_silica_eV": -1.387, "slab_gap_eV": 3.715, "highest_filled_state_shares": {"O": 0.95, "Si": 0.0, "Hf": 0.05, "Ge": 0.0, "Pm": 0.0}, "lowest_empty_state_shares": {"O": 0.6, "Si": 0.04, "Hf": 0.06, "Ge": 0.26, "Pm": 0.03}, "threshold_shift_V": -0.471, "largest_force_left_eV_per_angstrom": 0.715, "dopants": {"Ge": {"effective_coordination_number": 3.97, "oxygen_bond_angstrom": 1.765, "share_of_its_oxygens_on_Si": 0.33, "share_of_its_oxygens_on_Hf": 0.52}, "Pm": {"effective_coordination_number": 4.98, "oxygen_bond_angstrom": 2.348, "share_of_its_oxygens_on_Si": 0.5, "share_of_its_oxygens_on_Hf": 0.42}}, "Si_O_Si_bridges": 41, "oxygens_on_one_Si": 14, "O_O_bonds": 0}, "structure_from_the_learned_potentials": {"cell_angstrom": [10.5, 10.5, 29.0], "elements": "O O Si O Si O O O O O Si Si O O O O O O O Si O O Si O O O O O Si O O O O Si O Si O Si O O Si O O O Si O O O Si O Si Si Si Si Si O O O O O O O O O Si Si Si Si O Si O Si Hf O O O Hf Hf O O O O O O Hf Hf O O O O O O O O O O O O O O O Hf Hf O O Hf Hf O O Hf Hf O O O Hf O O Hf Hf Hf O Hf O O O O O Hf O O Hf Hf O Hf O O O O Hf Hf O O Hf Hf Ge Ge Ge O O O Ge O O O O O Pm O Pm O O O O Ge O Ge O", "tags": "00010011011110000011101100110101000001010110010010111111110011111000000011221221212122212111122122222211211112222122112211212112221121111212111211111111111111111111111", "positions_angstrom": [[3.497, 2.172, 6.157], [4.709, 10.22, 8.484], [0.591, 2.062, 8.519], [7.386, 2.519, 9.278], [2.102, 1.363, 6.167], [1.678, 7.81, 5.06], [0.67, 1.834, 10.166], [5.107, 7.543, 14.279], [9.574, 1.588, 8.176], [0.596, 9.903, 11.353], [6.043, 3.398, 9.092], [9.657, 6.969, 12.033], [5.119, 9.917, 13.019], [1.025, 2.388, 5.502], [9.637, 4.157, 6.25], [4.038, 8.484, 5.712], [7.383, 0.137, 8.126], [5.687, 0.768, 6.317], [4.412, 8.542, 10.45], [4.397, 4.639, 11.358], [9.913, 6.485, 10.493], [10.448, 8.305, 8.792], [4.226, 8.842, 13.813], [5.557, 3.837, 10.543], [1.365, 6.654, 7.44], [8.922, 6.267, 7.871], [7.835, 7.755, 9.617], [2.22, 7.643, 9.724], [2.509, 8.99, 5.818], [1.586, 3.751, 16.953], [2.26, 10.498, 5.292], [3.156, 3.708, 11.635], [4.19, 7.248, 8.088], [8.236, 1.189, 8.994], [9.948, 6.637, 5.525], [6.011, 10.142, 7.459], [7.526, 5.428, 5.83], [3.794, 7.286, 9.665], [5.747, 3.474, 6.232], [8.718, 8.332, 11.969], [4.978, 2.168, 6.772], [7.831, 8.941, 18.969], [4.064, 2.739, 16.436], [4.911, 2.234, 8.415], [9.001, 5.64, 6.379], [6.418, 7.323, 11.975], [5.216, 6.1, 6.192], [1.629, 1.094, 7.716], [4.273, 0.767, 12.561], [0.963, 3.523, 7.879], [5.97, 6.46, 13.269], [9.293, 7.189, 9.148], [5.05, 9.976, 10.104], [2.554, 2.47, 16.879], [7.355, 8.326, 11.064], [4.09, 5.923, 10.408], [4.542, 1.457, 20.233], [4.607, 1.991, 13.524], [6.573, 4.87, 8.285], [2.074, 9.091, 7.37], [10.087, 1.435, 12.649], [4.503, 0.752, 10.94], [8.858, 0.59, 10.398], [1.349, 8.698, 19.51], [10.282, 0.821, 11.137], [6.244, 4.941, 6.678], [4.938, 7.596, 6.72], [1.471, 7.997, 8.365], [6.199, 8.6, 6.992], [1.042, 6.544, 5.841], [1.518, 5.007, 5.557], [0.704, 3.779, 6.277], [0.893, 10.344, 18.536], [9.918, 9.183, 17.598], [6.33, 6.603, 22.125], [9.83, 4.08, 21.936], [2.705, 2.321, 20.087], [8.08, 5.488, 22.418], [8.076, 9.367, 23.871], [2.014, 5.199, 13.671], [6.33, 4.079, 21.934], [8.05, 6.674, 17.087], [2.83, 6.602, 22.127], [2.06, 9.416, 17.036], [4.58, 5.489, 22.417], [1.078, 0.24, 22.403], [8.083, 6.928, 23.938], [7.613, 6.397, 19.71], [9.829, 1.36, 22.117], [2.381, 1.457, 18.206], [4.611, 6.074, 20.176], [1.919, 1.428, 15.689], [5.895, 3.772, 19.062], [4.577, 9.368, 23.875], [4.58, 6.927, 23.94], [0.855, 3.287, 19.757], [6.327, 9.331, 21.922], [4.578, 4.114, 23.886], [9.83, 6.606, 22.116], [4.578, 1.672, 23.932], [9.83, 9.334, 21.92], [6.331, 8.078, 23.508], [6.334, 7.368, 16.319], [8.058, 0.83, 20.403], [2.83, 9.329, 21.921], [7.632, 4.748, 18.21], [9.707, 2.138, 20.065], [9.809, 1.114, 18.352], [10.182, 6.052, 15.209], [1.079, 5.488, 22.416], [9.83, 8.076, 23.502], [1.08, 4.114, 23.888], [1.079, 1.672, 23.934], [2.973, 6.711, 18.19], [2.83, 8.077, 23.508], [2.829, 1.355, 22.116], [5.555, 7.955, 17.979], [6.234, 7.988, 19.807], [9.83, 2.822, 23.515], [6.329, 2.821, 23.514], [9.605, 5.212, 18.632], [8.738, 4.82, 14.632], [8.078, 4.114, 23.89], [0.921, 9.715, 14.361], [2.828, 4.078, 21.932], [6.749, 1.148, 17.848], [5.6, 5.478, 17.336], [4.578, 0.239, 22.402], [1.075, 6.927, 23.938], [6.329, 1.355, 22.119], [6.469, 1.894, 19.675], [1.113, 4.965, 18.584], [8.079, 1.672, 23.936], [2.844, 7.579, 20.167], [1.127, 0.818, 20.349], [3.195, 4.03, 19.0], [1.386, 5.954, 20.322], [1.078, 9.367, 23.874], [9.202, 7.379, 18.517], [8.079, 0.242, 22.402], [0.516, 6.816, 17.614], [2.21, 7.351, 15.365], [8.231, 10.34, 17.244], [2.829, 2.821, 23.512], [1.951, 7.594, 17.062], [2.189, 10.227, 15.434], [1.086, 6.459, 14.295], [7.747, 2.983, 13.826], [4.43, 8.725, 20.177], [3.813, 9.673, 15.158], [9.168, 1.973, 14.126], [2.641, 0.477, 12.8], [2.961, 8.344, 12.915], [8.63, 0.938, 15.45], [7.799, 3.991, 16.362], [9.067, 5.711, 12.814], [6.113, 2.338, 15.513], [6.951, 6.026, 14.491], [2.056, 3.026, 13.444], [10.233, 3.317, 14.503], [0.519, 7.529, 12.865], [7.156, 9.135, 16.101], [8.166, 3.208, 19.493], [4.64, 5.004, 18.746], [6.583, 9.698, 10.646], [1.555, 9.41, 12.718], [5.084, 5.228, 12.749]]}, "structure_after_r2SCAN": {"cell_angstrom": [10.5, 10.5, 29.0], "elements": "O O Si O Si O O O O O Si Si O O O O O O O Si O O Si O O O O O Si O O O O Si O Si O Si O O Si O O O Si O O O Si O Si Si Si Si Si O O O O O O O O O Si Si Si Si O Si O Si Hf O O O Hf Hf O O O O O O Hf Hf O O O O O O O O O O O O O O O Hf Hf O O Hf Hf O O Hf Hf O O O Hf O O Hf Hf Hf O Hf O O O O O Hf O O Hf Hf O Hf O O O O Hf Hf O O Hf Hf Ge Ge Ge O O O Ge O O O O O Pm O Pm O O O O Ge O Ge O", "tags": "00010011011110000011101100110101000001010110010010111111110011111000000011221221212122212111122122222211211112222122112211212112221121111212111211111111111111111111111", "positions_angstrom": [[3.497, 2.172, 6.157], [4.709, 10.22, 8.484], [0.591, 2.062, 8.519], [7.392, 2.524, 9.269], [2.102, 1.363, 6.167], [1.678, 7.81, 5.06], [0.668, 1.896, 10.162], [4.969, 7.59, 14.073], [9.574, 1.588, 8.176], [0.628, 9.994, 11.265], [6.045, 3.395, 9.084], [9.566, 7.021, 11.94], [5.102, 9.941, 12.878], [1.025, 2.388, 5.502], [9.637, 4.157, 6.25], [4.038, 8.484, 5.712], [7.383, 0.137, 8.126], [5.687, 0.768, 6.317], [4.433, 8.533, 10.418], [4.374, 4.611, 11.325], [9.855, 6.502, 10.432], [10.448, 8.305, 8.792], [4.136, 8.91, 13.625], [5.555, 3.831, 10.526], [1.365, 6.654, 7.44], [8.922, 6.267, 7.871], [7.815, 7.847, 9.535], [2.215, 7.652, 9.725], [2.509, 8.99, 5.818], [1.555, 4.22, 16.565], [2.26, 10.498, 5.292], [3.15, 3.648, 11.564], [4.19, 7.248, 8.088], [8.236, 1.189, 8.994], [9.948, 6.637, 5.525], [6.011, 10.142, 7.459], [7.526, 5.428, 5.83], [3.786, 7.28, 9.66], [5.747, 3.474, 6.232], [8.674, 8.407, 11.888], [4.978, 2.168, 6.772], [7.725, 9.318, 18.716], [4.06, 3.142, 16.206], [4.911, 2.234, 8.415], [9.001, 5.64, 6.379], [6.389, 7.341, 11.828], [5.216, 6.1, 6.192], [1.629, 1.094, 7.716], [4.365, 0.886, 12.544], [0.963, 3.523, 7.879], [5.897, 6.528, 13.136], [9.259, 7.233, 9.104], [4.997, 10.005, 10.105], [2.512, 2.926, 16.495], [7.307, 8.397, 10.979], [4.036, 5.894, 10.376], [4.383, 1.881, 19.876], [4.972, 2.033, 13.429], [6.573, 4.87, 8.285], [2.074, 9.091, 7.37], [10.059, 1.585, 12.544], [4.385, 0.779, 10.907], [8.843, 0.592, 10.39], [1.259, 9.213, 19.124], [10.264, 0.867, 11.09], [6.244, 4.941, 6.678], [4.938, 7.596, 6.72], [1.471, 7.997, 8.365], [6.199, 8.6, 6.992], [1.042, 6.544, 5.841], [1.518, 5.007, 5.557], [0.704, 3.779, 6.277], [0.762, 10.796, 18.098], [9.768, 9.579, 17.299], [6.178, 7.202, 21.741], [9.678, 4.68, 21.551], [2.55, 2.772, 19.683], [7.928, 6.087, 22.033], [7.924, 9.966, 23.487], [1.906, 5.216, 13.426], [6.178, 4.678, 21.55], [7.944, 7.042, 16.842], [2.678, 7.202, 21.743], [1.9, 9.896, 16.585], [4.427, 6.088, 22.033], [0.926, 0.84, 22.019], [7.931, 7.527, 23.553], [7.552, 6.783, 19.509], [9.677, 1.959, 21.733], [2.242, 1.92, 17.808], [4.49, 6.535, 19.83], [1.948, 1.894, 15.253], [5.746, 4.221, 18.812], [4.425, 9.967, 23.491], [4.428, 7.527, 23.556], [0.718, 3.757, 19.372], [6.175, 9.93, 21.538], [4.426, 4.713, 23.502], [9.678, 7.205, 21.731], [4.426, 2.272, 23.548], [9.678, 9.933, 21.536], [6.178, 8.677, 23.124], [6.222, 7.715, 16.07], [7.92, 1.269, 20.003], [2.678, 9.928, 21.537], [7.5, 5.185, 17.974], [9.587, 2.576, 19.644], [9.662, 1.555, 17.941], [10.136, 6.133, 15.116], [0.927, 6.088, 22.032], [9.678, 8.675, 23.118], [0.928, 4.714, 23.504], [0.927, 2.271, 23.55], [2.884, 7.233, 17.828], [2.678, 8.676, 23.124], [2.677, 1.954, 21.732], [5.486, 8.317, 17.734], [6.114, 8.388, 19.57], [9.678, 3.421, 23.131], [6.177, 3.42, 23.13], [9.509, 5.624, 18.295], [8.622, 4.987, 14.536], [7.926, 4.713, 23.506], [0.864, 9.927, 14.178], [2.676, 4.678, 21.548], [6.563, 1.549, 17.52], [5.492, 5.874, 17.027], [4.426, 0.838, 22.018], [0.923, 7.526, 23.554], [6.177, 1.955, 21.735], [6.314, 2.329, 19.339], [1.0, 5.429, 18.2], [7.927, 2.271, 23.552], [2.72, 8.072, 19.762], [0.974, 1.298, 19.943], [3.054, 4.505, 18.665], [1.234, 6.468, 19.925], [0.926, 9.966, 23.49], [9.125, 7.779, 18.252], [7.927, 0.841, 22.018], [0.418, 7.308, 17.283], [2.154, 7.484, 15.09], [8.048, 10.662, 17.035], [2.677, 3.42, 23.128], [1.845, 8.098, 16.692], [2.291, 10.692, 14.89], [1.06, 6.409, 14.228], [7.668, 3.268, 13.62], [4.326, 9.169, 19.873], [3.745, 9.699, 14.99], [9.019, 2.189, 13.938], [2.73, 0.701, 12.993], [2.889, 8.494, 12.663], [8.409, 1.19, 15.208], [7.664, 4.24, 16.208], [8.989, 5.78, 12.708], [6.073, 2.63, 15.362], [6.921, 6.236, 14.346], [1.668, 3.078, 13.05], [10.138, 3.478, 14.331], [0.437, 7.566, 12.768], [7.021, 9.478, 15.84], [8.015, 3.639, 19.19], [4.511, 5.441, 18.417], [6.548, 9.786, 10.614], [1.299, 9.201, 12.638], [5.051, 5.246, 12.688]]}, "notes_on_the_results": {"known_limit": "Where our DFT code holds a lanthanide's 4f shell in the core, it uses pslibrary's PAW files with an added f projector. That projector was set by agreement with VASP, so a repeat in VASP isn't wholly independent. "}, "run_times": ["melt and quench of 2 cells with the learned potential PET-MAD, 64 runs (167 atoms): 2,065 to 4,726 s each on 4 vCPUs (AMD EPYC, Intel Xeon).", "r²SCAN relaxation in our DFT code, 127 runs (167 atoms): 105 to 1,175 s each on 16 vCPUs (AMD EPYC, Intel Xeon).", "HSE06 single point in our DFT code, 4 runs (167 atoms): 451 to 855 s each on 16 vCPUs (AMD EPYC)."]}